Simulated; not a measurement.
{"formula": "Ca4HgSn2", "space_group": "R-3m", "property": "band gap", "method": {"name": "HSE06, without phonons or spin–orbit coupling, but for the values that name the coupling", "program": "dft", "known_error": "In our tests HSE06 closed several narrow gaps, of up to 0.3 eV, and an optical one of 0.75 eV. A zero can also be false where the real crystal has a lower symmetry."}, "caution": "The crystal's structure or ground state is in some doubt; see the notes after the results.", "structure": {"cell": {"a": 5.375, "c": 26.299}, "sites": [["Ca", "6c", 0, 0, 0.1245], ["Ca", "6c", 0, 0, 0.3748], ["Hg", "3a", 0, 0, 0], ["Sn", "6c", 0, 0, 0.2481]], "relaxed_in": "r²SCAN", "starting_structure": "a calculated one from the Alexandria database"}, "values": {"band_gap_eV": 0.0, "band_gap_with_spin_orbit_eV": 0.0}, "ground_state": {"method": "r²SCAN", "program": "dft", "energy_above_hull_meV_per_atom": 8, "band_gap_eV": 0.0, "band_gap_with_spin_orbit_eV": 0.0, "magnetic_order": "none"}, "notes_on_the_results": {"notes": ["The bands touch, cross or nearly do, so any gap is under 0.05 eV.", "The band edges aren't followed once the gap has closed, so how far the bands overlap or have crossed is unknown.", "When HSE06 is made self-consistent with spin–orbit coupling, any gap is still under 0.05 eV.", "The remaining notes are on the crystal's structure and ground state.", "The ground state's bands, in r²SCAN, touch or overlap only slightly, and that functional can close a real gap."]}, "run_times": {"this_property": ["HSE06 single point with band energies (7 atoms, 64 k-points, bands at 4 k-points): 13 s on 16 vCPUs (AMD EPYC).", "HSE06+SOC single point with band energies (7 atoms, 64 k-points, bands at 2 k-points): 4.1 min on 16 vCPUs (Intel Xeon).", "Together these used 70 vCPU-minutes."]}}